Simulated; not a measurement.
{"formula": "Cs2In2(Te4O10)(TeO3)2", "space_group": "P-1", "property": "relaxed structure and ground state", "method": {"name": "vdW-DF2", "program": "VASP 6.6.1", "in_general": "The crystal is relaxed with density functional theory in VASP, a plane-wave PAW code, using vdW-DF2, a nonlocal van der Waals functional, with spin. DFT starts from a learned potential's guess (PET-MAD or PET-OMat) where that lies near the starting structure, and from the starting structure too where the guess goes far. A few collinear magnetic orders are tried wherever a moment survives, and the relaxation keeps the starting symmetry unless such an order lowers it. All this is at 0 K, for perfectly ordered crystals, without zero-point energy, spin–orbit coupling or a Hubbard U. VASP gives the energies, forces and stresses, and our own optimiser moves the atoms and the cell, with the stress corrected for the finite cutoff."}, "notes": ["Its formula, as written here, counts as 2 formula units."], "values": {"volume_Å3_per_atom": 19.5, "density_g_per_cm3": 4.97, "formation_energy_eV_per_atom": -1.413, "band_gap_eV": 2.91, "least_direct_gap_eV": 2.91, "magnetic_order": "none"}, "structure": {"cell": {"a": 5.983, "b": 7.95, "c": 11.646, "alpha": 80.43, "beta": 89.31, "gamma": 68.35}, "sites": [["Cs", "2i", 0.1797, 0.6086, 0.3351], ["In", "1a", 0, 0, 0], ["In", "1f", 0.5, 0, 0.5], ["Te", "2i", 0.0821, 0.8248, 0.6492], ["Te", "2i", 0.2254, 0.5031, 0.9183], ["Te", "2i", 0.4872, 0.031, 0.1676], ["O", "2i", 0.1182, 0.4394, 0.1043], ["O", "2i", 0.1619, 0.2268, 0.4262], ["O", "2i", 0.2233, 0.7391, 0.9372], ["O", "2i", 0.2493, 0.5722, 0.7314], ["O", "2i", 0.2423, 0.1285, 0.9067], ["O", "2i", 0.2612, 0.9126, 0.1563], ["O", "2i", 0.293, 0.8126, 0.523], ["O", "2i", 0.3874, 0.0747, 0.6743]], "relaxed_in": "vdW-DF2", "starting_structure": "a measured one from the Crystallography Open Database", "before_relaxation": {"space_group": "P-1", "cell": {"a": 5.808, "b": 7.746, "c": 11.288, "alpha": 79.55, "beta": 89.42, "gamma": 69.38}, "sites": [["Cs", "2i", 0.1813, 0.61, 0.3391], ["In", "1a", 0, 0, 0], ["In", "1f", 0.5, 0, 0.5], ["Te", "2i", 0.0766, 0.8259, 0.6523], ["Te", "2i", 0.2215, 0.5085, 0.9205], ["Te", "2i", 0.4861, 0.0241, 0.1659], ["O", "2i", 0.1107, 0.465, 0.1026], ["O", "2i", 0.1648, 0.2218, 0.4293], ["O", "2i", 0.184, 0.7561, 0.9228], ["O", "2i", 0.2338, 0.5731, 0.7342], ["O", "2i", 0.2395, 0.1287, 0.9023], ["O", "2i", 0.2743, 0.8955, 0.1481], ["O", "2i", 0.2936, 0.8137, 0.5306], ["O", "2i", 0.4068, 0.0767, 0.6727]]}}, "measured": ["Measured at 298 K: a = 5.808 Å, b = 7.746 Å, c = 11.288 Å, α = 79.55°, β = 89.42° and γ = 69.38° (Bae et al., Inorganic Chemistry, 2014; COD 4341257). The relaxed volume is 8.7% larger. In the measured cell, the relaxed fractional coordinates put every atom within 0.26 Å of its measured place."], "notes_on_the_results": {"notes": ["Relaxed Cs₂In₂(Te₄O₁₀)(TeO₃)₂ (its formula unit is taken as CsInTe₃O₈): space group P-1, 26 atoms in the primitive cell, 19.50 Å³ per atom, 4.97 g/cm³", "Neighbours: Cs has 10 O at 3.08 to 3.79 Å [1 more O at 4.22 Å]. In1 and In2 have 6 O at 2.22 to 2.25 Å [InO₆ octahedron, angles 87 to 93°]. Te1 and Te3 have 3 O at 1.91 to 1.96 Å [TeO₃ trigonal pyramid]. Te2 has 4 O at 1.92 to 2.28 Å. O1 has 2 Te at 1.94 and 2.28 Å (102° apart) and 1 Cs at 3.28 Å. O2 and O7 have 1 Te at 1.91 to 1.92 Å, 1 In at 2.22 to 2.25 Å (Te–O–In 119 to 120°) and 2 Cs (1 at 3.08 to 3.15 and 1 at 3.57 to 3.79 Å). O3 has 1 Te at 1.92 Å and 1 In at 2.25 Å (Te–O–In 143°). O4 has 2 Te at 1.96 and 2.17 Å (120° apart) and 2 Cs at 3.32 and 3.52 Å. O5 and O8 have 1 Te at 1.93 to 1.95 Å, 1 In at 2.24 Å (Te–O–In 117 to 134°) and 1 Cs at 3.39 to 3.60 Å. O6 has 1 Te at 1.93 Å, 1 In at 2.25 Å (Te–O–In 120°) and 1 Cs at 3.10 Å. The shortest Cs–Te distance is 4.22 Å.", "Formation energy: −1.413 eV per atom, from bcc Cs (space group Im-3m), tetragonal In (space group I4/mmm), trigonal Te (space group P3_121) and O₂ molecules.", "Magnetism: no moments survive from a start with parallel spins.", "Band gap (vdW-DF2): 2.91 eV, direct, at the zone-boundary point k = (0.5, 0.5, 0.5). The conduction bands are as low at a point near k = (0.38, 0.55, 0.53), to within 0.01 eV. Here k is in the reciprocal axes of the conventional cell."]}, "run_times": {"this_calculation": ["The learned potential PET-MAD, first guess at the structure, which DFT may not use (26 atoms): 19 s on 4 vCPUs (Intel Xeon).", "VASP, vdW-DF2 single point, 2 runs (26 atoms): 3.4 min (12 k-points, spin-polarised, light settings) and 6.6 min (48 k-points) on 32 vCPUs (AMD EPYC).", "The learned potential PET-OMat, finite-difference Hessian to precondition DFT's relaxation (26 atoms): 13 s on 4 vCPUs (Intel Xeon).", "VASP, vdW-DF2 relaxation (26 atoms, 12 k-points, 7 steps): 9.5 min on 32 vCPUs (AMD EPYC).", "VASP, vdW-DF2 single point with band energies (26 atoms, 24 k-points, bands at 158 k-points): 18 min on 32 vCPUs (AMD EPYC).", "Together these used 20 vCPU-hours."]}}